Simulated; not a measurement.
{"material": "amorphous Ge₀.₅Hf₀.₅O₁.₄₅N₀.₃₆ on GaN", "family": "amorphous insulators on GaN and silicon carbide", "design": {"channel": "GaN", "host": "Hf", "guest": "Ge", "share": 0.5, "nitrogen": 0.2}, "what": "one periodic stack of amorphous Ge₀.₅Hf₀.₅O₁.₄₅N₀.₃₆ and GaN(0001), with two interfaces", "formula": "Ga120Hf20Ge20H18N136O65", "method": "Quenched from the melt with the learned potential PET-MAD, and partly relaxed in r²SCAN with the channel's inner planes held. The barriers use this stack's line-up, HSE06 edges for the channel, and dielectric-dependent PBE0 edges for the vibrating glass. The channel is two mirrored halves, whose backs are capped with hydrogen and face each other across a gap.", "check_against_measurements": {"summary": "Barriers for holes were compared with 18 photoemission values from three groups, mostly of simple oxides on GaN. A change of insulator within one group's values was 0.63 eV off, against 1.03 eV for predicting no change, but among the metal oxides alone it was hardly better than predicting no change. Barriers for electrons failed the same check (1.6 eV off, no better than no change), and oxynitrides, the interface's own dipole and the other properties are unchecked.", "properties": {"barrier for holes": {"bar": "missed, with an error in a change of 0.63 eV, where 0.5 was allowed and predicting no change gives 1.03", "least_change_taken_as_resolved": "0.65 eV"}}, "failed": {"barrier for electrons": "an error in a change of 1.63 eV, against a bar of 0.50 and 1.60 for predicting no change"}}, "known_limit": "Against 12 measured cases on GaN and SiC, ten of this method's conduction edges were within about 0.8 eV, as often high as low. MgO's was about 3 eV too low, and that of an oxide of Al and Ti 1.5 eV too high. So a change in the barrier for electrons between insulators was no better than predicting none.", "caveats": ["By our own rule, a cell is partly crystallised if its cations' strongest Bragg peak is over half a perfect crystal's. Glassy ones have 0.15 to 0.4 of it, and some lie between.", "The hybrid's gaps of these glasses can miss those of real films by about 2 eV either way. Silica's is 9.9 eV against a measured 8.9 (Afanas'ev and Stesmans, 2000), and MgO's barriers on GaN are 2.3 eV for holes and 0.1 for electrons, against a measured 1.2 and 2.8 (Supardan and colleagues, 2019)."], "against_photoemission": "This very pair wasn't compared. In the check's HfO₂ on GaN, the barrier for holes is 0.31 eV above the median of 2 series of measurements (whose values span 1.3 eV). Nitrogen moves the valence edge, and this design may miss by another amount.", "quench_ps": 13.8, "partly_crystallised": false, "strongest_bragg_peak_of_the_cations": 0.236, "barriers_ev": {"electrons": 1.244, "holes": 0.647}, "r2scan_gap_at_one_k_point_ev": 2.079, "largest_force_left_ev_angstrom": 0.033, "structure_from_learned_potential": {"lattice_angstrom": [[9.567, 5.524, 0.0], [-9.567, 5.524, 0.0], [0.0, 0.0, 46.386]], "sites_fractional": [["Ga", 0.9942, 0.4984, 0.6016], ["Ga", 0.1611, 0.8322, 0.605], ["Ga", 0.9882, 0.992, 0.6066], ["Ga", 0.1628, 0.3303, 0.6026], ["Ga", 0.3254, 0.661, 0.6091], ["Ga", 0.3233, 0.1624, 0.6061], ["Ga", 0.5012, 0.4945, 0.6094], ["Ga", 0.6525, 0.8271, 0.6041], ["Ga", 0.4976, 0.9997, 0.6026], ["Ga", 0.6585, 0.325, 0.6023], ["Ga", 0.8254, 0.6626, 0.605], ["Ga", 0.8293, 0.1613, 0.6002], ["N", 0.1644, 0.6663, 0.5915], ["N", 0.3285, 0.9991, 0.5921], ["N", 0.1566, 0.1586, 0.5914], ["N", 0.3351, 0.4998, 0.5933], ["N", 0.4863, 0.8273, 0.591], ["N", 0.4906, 0.3256, 0.5913], ["N", 0.6588, 0.6604, 0.5912], ["N", 0.8254, 0.9925, 0.5901], ["N", 0.6627, 0.1624, 0.5887], ["N", 0.8251, 0.4968, 0.5908], ["N", 0.9936, 0.8279, 0.5912], ["N", 0.9959, 0.332, 0.5892], ["Ga", 0.1683, 0.6677, 0.5492], ["Ga", 0.3325, 0.0004, 0.5492], ["Ga", 0.1652, 0.1649, 0.5492], ["Ga", 0.3356, 0.5017, 0.5502], ["Ga", 0.498, 0.8317, 0.549], ["Ga", 0.4978, 0.3329, 0.5493], ["Ga", 0.6652, 0.6651, 0.5494], ["Ga", 0.8328, 0.9979, 0.5485], ["Ga", 0.666, 0.1663, 0.5474], ["Ga", 0.8321, 0.5004, 0.5485], ["Ga", 0.9989, 0.8325, 0.5492], ["Ga", 0.0001, 0.3335, 0.5476], ["N", 0.0, 0.5, 0.5351], ["N", 0.1667, 0.8333, 0.5351], ["N", 0.0, 0.0, 0.5351], ["N", 0.1667, 0.3333, 0.5351], ["N", 0.3333, 0.6667, 0.5351], ["N", 0.3333, 0.1667, 0.5351], ["N", 0.5, 0.5, 0.5351], ["N", 0.6667, 0.8333, 0.5351], ["N", 0.5, 0.0, 0.5351], ["N", 0.6667, 0.3333, 0.5351], ["N", 0.8333, 0.6667, 0.5351], ["N", 0.8333, 0.1667, 0.5351], ["Ga", 0.0, 0.5, 0.4929], ["Ga", 0.1667, 0.8333, 0.4929], ["Ga", 0.0, 0.0, 0.4929], ["Ga", 0.1667, 0.3333, 0.4929], ["Ga", 0.3333, 0.6667, 0.4929], ["Ga", 0.3333, 0.1667, 0.4929], ["Ga", 0.5, 0.5, 0.4929], ["Ga", 0.6667, 0.8333, 0.4929], ["Ga", 0.5, 0.0, 0.4929], ["Ga", 0.6667, 0.3333, 0.4929], ["Ga", 0.8333, 0.6667, 0.4929], ["Ga", 0.8333, 0.1667, 0.4929], ["N", 0.1667, 0.6667, 0.4791], ["N", 0.3333, 1.0, 0.4791], ["N", 0.1667, 0.1667, 0.4791], ["N", 0.3333, 0.5, 0.4791], ["N", 0.5, 0.8333, 0.4791], ["N", 0.5, 0.3333, 0.4791], ["N", 0.6667, 0.6667, 0.4791], ["N", 0.8333, 1.0, 0.4791], ["N", 0.6667, 0.1667, 0.4791], ["N", 0.8333, 0.5, 0.4791], ["N", 0.0, 0.8333, 0.4791], ["N", 1.0, 0.3333, 0.4791], ["Ga", 0.1667, 0.6667, 0.4369], ["Ga", 0.3333, 1.0, 0.4369], ["Ga", 0.1667, 0.1667, 0.4369], ["Ga", 0.3333, 0.5, 0.4369], ["Ga", 0.5, 0.8333, 0.4369], ["Ga", 0.5, 0.3333, 0.4369], ["Ga", 0.6667, 0.6667, 0.4369], ["Ga", 0.8333, 1.0, 0.4369], ["Ga", 0.6667, 0.1667, 0.4369], ["Ga", 0.8333, 0.5, 0.4369], ["Ga", 0.0, 0.8333, 0.4369], ["Ga", 1.0, 0.3333, 0.4369], ["N", 0.0, 0.5, 0.4231], ["N", 0.1667, 0.8333, 0.4231], ["N", 0.0, 0.0, 0.4231], ["N", 0.1667, 0.3333, 0.4231], ["N", 0.3333, 0.6667, 0.4231], ["N", 0.3333, 0.1667, 0.4231], ["N", 0.5, 0.5, 0.4231], ["N", 0.6667, 0.8333, 0.4231], ["N", 0.5, 0.0, 0.4231], ["N", 0.6667, 0.3333, 0.4231], ["N", 0.8333, 0.6667, 0.4231], ["N", 0.8333, 0.1667, 0.4231], ["Ga", 0.0, 0.5, 0.3809], ["Ga", 0.1667, 0.8333, 0.3809], ["Ga", 0.0, 0.0, 0.3809], ["Ga", 0.1667, 0.3333, 0.3809], ["Ga", 0.3333, 0.6667, 0.3809], ["Ga", 0.3333, 0.1667, 0.3809], ["Ga", 0.5, 0.5, 0.3809], ["Ga", 0.6667, 0.8333, 0.3809], ["Ga", 0.5, 0.0, 0.3809], ["Ga", 0.6667, 0.3333, 0.3809], ["Ga", 0.8333, 0.6667, 0.3809], ["Ga", 0.8333, 0.1667, 0.3809], ["N", 0.1667, 0.6667, 0.3671], ["N", 0.3333, 1.0, 0.3671], ["N", 0.1667, 0.1667, 0.3671], ["N", 0.3333, 0.5, 0.3671], ["N", 0.5, 0.8333, 0.3671], ["N", 0.5, 0.3333, 0.3671], ["N", 0.6667, 0.6667, 0.3671], ["N", 0.8333, 1.0, 0.3671], ["N", 0.6667, 0.1667, 0.3671], ["N", 0.8333, 0.5, 0.3671], ["N", 0.0, 0.8333, 0.3671], ["N", 1.0, 0.3333, 0.3671], ["H", 0.3333, 1.0, 0.3451], ["H", 0.1667, 0.1667, 0.3451], ["H", 0.3333, 0.5, 0.3451], ["H", 0.5, 0.8333, 0.3451], ["H", 0.6667, 0.6667, 0.3451], ["H", 0.6667, 0.1667, 0.3451], ["H", 0.8333, 0.5, 0.3451], ["H", 0.0, 0.8333, 0.3451], ["H", 1.0, 0.3333, 0.3451], ["Ga", 0.0005, 0.4969, 0.0012], ["Ga", 0.1653, 0.8326, 0.9994], ["Ga", 0.0013, 0.0036, 0.9991], ["Ga", 0.1692, 0.3328, 0.003], ["Ga", 0.3335, 0.6646, 0.0021], ["Ga", 0.3342, 0.1681, 0.0], ["Ga", 0.5066, 0.5005, 0.9995], ["Ga", 0.6715, 0.8326, 0.001], ["Ga", 0.4963, 0.995, 0.0009], ["Ga", 0.6666, 0.3314, 0.0002], ["Ga", 0.8368, 0.6659, 0.9982], ["Ga", 0.8325, 0.167, 0.9961], ["N", 0.1676, 0.666, 0.0143], ["N", 0.3312, 0.9988, 0.0133], ["N", 0.1681, 0.1668, 0.0149], ["N", 0.3383, 0.5002, 0.0139], ["N", 0.4997, 0.8302, 0.0141], ["N", 0.5009, 0.332, 0.0142], ["N", 0.6723, 0.6667, 0.0141], ["N", 0.835, 0.0046, 0.013], ["N", 0.6651, 0.1632, 0.013], ["N", 0.8342, 0.4973, 0.0141], ["N", 0.9993, 0.835, 0.013], ["N", 0.9994, 0.3295, 0.0137], ["Ga", 0.1666, 0.6669, 0.0562], ["Ga", 0.3328, 0.9999, 0.0557], ["Ga", 0.1668, 0.1659, 0.0564], ["Ga", 0.335, 0.5002, 0.0563], ["Ga", 0.5004, 0.8332, 0.0562], ["Ga", 0.5002, 0.3332, 0.0559], ["Ga", 0.668, 0.6665, 0.0557], ["Ga", 0.8342, 0.0017, 0.0552], ["Ga", 0.6673, 0.1666, 0.0553], ["Ga", 0.8331, 0.5, 0.0559], ["Ga", 0.9992, 0.8333, 0.0552], ["Ga", 0.9987, 0.332, 0.0558], ["N", 0.0, 0.5, 0.0698], ["N", 0.1667, 0.8333, 0.0698], ["N", 0.0, 0.0, 0.0698], ["N", 0.1667, 0.3333, 0.0698], ["N", 0.3333, 0.6667, 0.0698], ["N", 0.3333, 0.1667, 0.0698], ["N", 0.5, 0.5, 0.0698], ["N", 0.6667, 0.8333, 0.0698], ["N", 0.5, 0.0, 0.0698], ["N", 0.6667, 0.3333, 0.0698], ["N", 0.8333, 0.6667, 0.0698], ["N", 0.8333, 0.1667, 0.0698], ["Ga", 0.0, 0.5, 0.112], ["Ga", 0.1667, 0.8333, 0.112], ["Ga", 0.0, 0.0, 0.112], ["Ga", 0.1667, 0.3333, 0.112], ["Ga", 0.3333, 0.6667, 0.112], ["Ga", 0.3333, 0.1667, 0.112], ["Ga", 0.5, 0.5, 0.112], ["Ga", 0.6667, 0.8333, 0.112], ["Ga", 0.5, 0.0, 0.112], ["Ga", 0.6667, 0.3333, 0.112], ["Ga", 0.8333, 0.6667, 0.112], ["Ga", 0.8333, 0.1667, 0.112], ["N", 0.1667, 0.6667, 0.1258], ["N", 0.3333, 1.0, 0.1258], ["N", 0.1667, 0.1667, 0.1258], ["N", 0.3333, 0.5, 0.1258], ["N", 0.5, 0.8333, 0.1258], ["N", 0.5, 0.3333, 0.1258], ["N", 0.6667, 0.6667, 0.1258], ["N", 0.8333, 1.0, 0.1258], ["N", 0.6667, 0.1667, 0.1258], ["N", 0.8333, 0.5, 0.1258], ["N", 0.0, 0.8333, 0.1258], ["N", 1.0, 0.3333, 0.1258], ["Ga", 0.1667, 0.6667, 0.168], ["Ga", 0.3333, 1.0, 0.168], ["Ga", 0.1667, 0.1667, 0.168], ["Ga", 0.3333, 0.5, 0.168], ["Ga", 0.5, 0.8333, 0.168], ["Ga", 0.5, 0.3333, 0.168], ["Ga", 0.6667, 0.6667, 0.168], ["Ga", 0.8333, 1.0, 0.168], ["Ga", 0.6667, 0.1667, 0.168], ["Ga", 0.8333, 0.5, 0.168], ["Ga", 0.0, 0.8333, 0.168], ["Ga", 1.0, 0.3333, 0.168], ["N", 0.0, 0.5, 0.1818], ["N", 0.1667, 0.8333, 0.1818], ["N", 0.0, 0.0, 0.1818], ["N", 0.1667, 0.3333, 0.1818], ["N", 0.3333, 0.6667, 0.1818], ["N", 0.3333, 0.1667, 0.1818], ["N", 0.5, 0.5, 0.1818], ["N", 0.6667, 0.8333, 0.1818], ["N", 0.5, 0.0, 0.1818], ["N", 0.6667, 0.3333, 0.1818], ["N", 0.8333, 0.6667, 0.1818], ["N", 0.8333, 0.1667, 0.1818], ["Ga", 0.0, 0.5, 0.224], ["Ga", 0.1667, 0.8333, 0.224], ["Ga", 0.0, 0.0, 0.224], ["Ga", 0.1667, 0.3333, 0.224], ["Ga", 0.3333, 0.6667, 0.224], ["Ga", 0.3333, 0.1667, 0.224], ["Ga", 0.5, 0.5, 0.224], ["Ga", 0.6667, 0.8333, 0.224], ["Ga", 0.5, 0.0, 0.224], ["Ga", 0.6667, 0.3333, 0.224], ["Ga", 0.8333, 0.6667, 0.224], ["Ga", 0.8333, 0.1667, 0.224], ["N", 0.1667, 0.6667, 0.2378], ["N", 0.3333, 1.0, 0.2378], ["N", 0.1667, 0.1667, 0.2378], ["N", 0.3333, 0.5, 0.2378], ["N", 0.5, 0.8333, 0.2378], ["N", 0.5, 0.3333, 0.2378], ["N", 0.6667, 0.6667, 0.2378], ["N", 0.8333, 1.0, 0.2378], ["N", 0.6667, 0.1667, 0.2378], ["N", 0.8333, 0.5, 0.2378], ["N", 0.0, 0.8333, 0.2378], ["N", 1.0, 0.3333, 0.2378], ["H", 0.3333, 1.0, 0.2598], ["H", 0.1667, 0.1667, 0.2598], ["H", 0.3333, 0.5, 0.2598], ["H", 0.5, 0.8333, 0.2598], ["H", 0.6667, 0.6667, 0.2598], ["H", 0.6667, 0.1667, 0.2598], ["H", 0.8333, 0.5, 0.2598], ["H", 0.0, 0.8333, 0.2598], ["H", 1.0, 0.3333, 0.2598], ["Hf", 0.4274, 0.1494, 0.7915], ["Ge", 0.0145, 0.5157, 0.8868], ["Ge", 0.0111, 0.6613, 0.9449], ["O", 0.5458, 0.2028, 0.9047], ["O", 0.0202, 0.0493, 0.9605], ["Ge", 0.7867, 0.8143, 0.6563], ["Hf", 0.6742, 0.3574, 0.8792], ["O", 0.5431, 0.7296, 0.9045], ["Ge", 0.1891, 0.5003, 0.9444], ["N", 0.6379, 0.4806, 0.8461], ["O", 0.5317, 0.02, 0.6432], ["O", 0.4995, 0.5661, 0.7466], ["O", 0.1452, 0.7098, 0.79], ["N", 0.5465, 0.0533, 0.7998], ["Hf", 0.9963, 0.1851, 0.7901], ["O", 0.1484, 0.8089, 0.9604], ["O", 0.8323, 0.1754, 0.6407], ["N", 0.5263, 0.4541, 0.6485], ["O", 0.936, 0.3469, 0.7633], ["O", 0.4593, 0.6765, 0.6964], ["O", 0.3509, 0.4671, 0.8537], ["Hf", 0.3348, 0.3926, 0.772], ["O", 0.76, 0.8151, 0.6947], ["O", 0.6484, 0.8251, 0.7379], ["O", 0.5138, 0.2747, 0.69], ["O", 0.3547, 0.6769, 0.7754], ["O", 0.2875, 0.15, 0.6474], ["O", 0.535, 0.5111, 0.9607], ["O", 0.383, 0.2849, 0.8135], ["O", 0.9683, 0.239, 0.7054], ["O", 0.64, 0.9337, 0.8476], ["Ge", 0.6865, 0.1608, 0.6606], ["Hf", 0.7186, 0.1786, 0.7727], ["O", 0.2523, 0.1208, 0.7047], ["Hf", 0.9976, 0.3369, 0.6629], ["O", 0.8227, 0.1647, 0.8103], ["Hf", 0.9061, 0.6635, 0.7285], ["Ge", 0.0603, 0.1223, 0.8821], ["O", 0.3216, 0.1818, 0.9607], ["Ge", 0.4747, 0.4497, 0.8331], ["O", 0.6826, 0.5735, 0.7077], ["Hf", 0.6139, 0.1393, 0.936], ["O", 0.6715, 0.2139, 0.8527], ["O", 0.3932, 0.9368, 0.6954], ["O", 0.735, 0.8127, 0.7948], ["Ge", 0.0592, 0.9416, 0.8306], ["N", 0.1223, 0.5095, 0.6918], ["Ge", 0.6574, 0.0819, 0.8311], ["N", 0.2965, 0.3753, 0.6898], ["N", 0.9307, 0.754, 0.8238], ["O", 0.1076, 0.5165, 0.8552], ["Ge", 0.1576, 0.8622, 0.7773], ["O", 0.1558, 0.8404, 0.6455], ["O", 0.7851, 0.7687, 0.8715], ["Ge", 0.2933, 0.5352, 0.6799], ["Ge", 0.6372, 0.4141, 0.7585], ["Ge", 0.8039, 0.644, 0.8529], ["N", 0.0918, 0.418, 0.9116], ["Ge", 0.5985, 0.6713, 0.7153], ["O", 0.0648, 0.6663, 0.9087], ["Hf", 0.5198, 0.8148, 0.9386], ["O", 0.3102, 0.9963, 0.7586], ["O", 0.8424, 0.0853, 0.7562], ["N", 0.4495, 0.2931, 0.755], ["O", 0.1573, 0.1941, 0.7625], ["O", 0.061, 0.8049, 0.6983], ["Ge", 0.3908, 0.3093, 0.6688], ["Hf", 0.9319, 0.4027, 0.7214], ["Hf", 0.7021, 0.8856, 0.8834], ["O", 0.1409, 0.3309, 0.6416], ["O", 0.651, 0.3305, 0.9597], ["Hf", 0.0963, 0.6659, 0.6709], ["O", 0.7652, 0.427, 0.7335], ["Hf", 0.5479, 0.7214, 0.7759], ["N", 0.1594, 0.3943, 0.8028], ["O", 0.3348, 0.649, 0.959], ["O", 0.6665, 0.833, 0.9621], ["Hf", 0.6929, 0.4534, 0.6724], ["O", 0.0396, 0.5975, 0.7399], ["N", 0.0281, 0.5034, 0.9597], ["O", 0.8451, 0.3674, 0.9044], ["O", 0.9989, 0.0328, 0.7053], ["O", 0.8018, 0.6573, 0.6465], ["N", 0.8113, 0.1923, 0.9557], ["O", 0.2124, 0.9772, 0.809], ["O", 0.1868, 0.1973, 0.9093], ["Hf", 0.8113, 0.0079, 0.7159], ["O", 0.4865, 0.9756, 0.9606], ["Hf", 0.1512, 0.5464, 0.7735], ["O", 0.7536, 0.601, 0.7658], ["Ge", 0.1768, 0.4116, 0.8424], ["O", 0.654, 0.3165, 0.7871], ["N", 0.3101, 0.6719, 0.6516], ["Hf", 0.1496, 0.2285, 0.7196], ["O", 0.6245, 0.9885, 0.913], ["O", 0.1061, 0.0046, 0.8651], ["N", 0.6326, 0.8138, 0.6441], ["O", 0.1841, 0.3461, 0.9612], ["O", 0.68, 0.0268, 0.6873], ["Ge", 0.1762, 0.1784, 0.9464], ["Ge", 0.6697, 0.496, 0.9448], ["O", 0.6006, 0.1339, 0.7379], ["Hf", 0.1172, 0.9766, 0.674], ["N", 0.96, 0.9563, 0.6469], ["Ge", 0.9281, 0.3368, 0.9353], ["O", 0.9027, 0.556, 0.69], ["O", 0.6633, 0.4887, 0.9082], ["O", 0.8778, 0.5394, 0.8664], ["O", 0.0007, 0.037, 0.8111], ["N", 0.8431, 0.6338, 0.9576], ["O", 0.9939, 0.501, 0.6418], ["O", 0.7907, 0.3033, 0.685], ["N", 0.9927, 0.8276, 0.7611], ["O", 0.0734, 0.2405, 0.8553], ["Ge", 0.8559, 0.7592, 0.7889], ["O", 0.2086, 0.4288, 0.7443], ["Hf", 0.4905, 0.8508, 0.6701], ["Hf", 0.4207, 0.0966, 0.7197], ["O", 0.4843, 0.5437, 0.8006], ["O", 0.6673, 0.3, 0.6417], ["O", 0.8917, 0.0432, 0.8943]]}, "structure_after_r2scan": {"lattice_angstrom": [[9.567, 5.524, 0.0], [-9.567, 5.524, 0.0], [0.0, 0.0, 46.386]], "sites_fractional": [["Ga", 0.9978, 0.502, 0.6019], ["Ga", 0.1649, 0.8359, 0.605], ["Ga", 0.993, 0.9959, 0.6068], ["Ga", 0.1671, 0.3342, 0.6026], ["Ga", 0.3293, 0.6651, 0.6092], ["Ga", 0.3277, 0.1664, 0.6064], ["Ga", 0.5061, 0.4983, 0.6095], ["Ga", 0.6566, 0.8306, 0.6044], ["Ga", 0.5017, 0.0037, 0.6028], ["Ga", 0.6621, 0.3287, 0.6027], ["Ga", 0.8293, 0.6662, 0.6053], ["Ga", 0.8333, 0.1652, 0.6005], ["N", 0.1677, 0.6696, 0.5915], ["N", 0.3325, 0.0029, 0.5921], ["N", 0.161, 0.1623, 0.5915], ["N", 0.339, 0.5036, 0.5933], ["N", 0.4905, 0.8312, 0.5912], ["N", 0.4945, 0.3286, 0.5914], ["N", 0.6633, 0.6643, 0.5913], ["N", 0.8296, 0.9964, 0.5903], ["N", 0.6668, 0.1663, 0.5889], ["N", 0.8285, 0.5001, 0.591], ["N", 0.9971, 0.8311, 0.5912], ["N", 0.9998, 0.3357, 0.5893], ["Ga", 0.1687, 0.6681, 0.5493], ["Ga", 0.333, 0.0009, 0.5492], ["Ga", 0.1656, 0.1652, 0.5493], ["Ga", 0.3362, 0.5023, 0.5503], ["Ga", 0.4983, 0.8322, 0.5492], ["Ga", 0.4983, 0.3331, 0.5494], ["Ga", 0.6657, 0.6655, 0.5495], ["Ga", 0.8332, 0.9985, 0.5486], ["Ga", 0.6664, 0.1667, 0.5476], ["Ga", 0.8325, 0.5008, 0.5486], ["Ga", 0.9992, 0.8329, 0.5493], ["Ga", 0.0005, 0.3339, 0.5478], ["N", 0.0, 0.5, 0.5351], ["N", 0.1667, 0.8333, 0.5351], ["N", 0.0, 0.0, 0.5351], ["N", 0.1667, 0.3333, 0.5351], ["N", 0.3333, 0.6667, 0.5351], ["N", 0.3333, 0.1667, 0.5351], ["N", 0.5, 0.5, 0.5351], ["N", 0.6667, 0.8333, 0.5351], ["N", 0.5, 0.0, 0.5351], ["N", 0.6667, 0.3333, 0.5351], ["N", 0.8333, 0.6667, 0.5351], ["N", 0.8333, 0.1667, 0.5351], ["Ga", 0.0, 0.5, 0.4929], ["Ga", 0.1667, 0.8333, 0.4929], ["Ga", 0.0, 0.0, 0.4929], ["Ga", 0.1667, 0.3333, 0.4929], ["Ga", 0.3333, 0.6667, 0.4929], ["Ga", 0.3333, 0.1667, 0.4929], ["Ga", 0.5, 0.5, 0.4929], ["Ga", 0.6667, 0.8333, 0.4929], ["Ga", 0.5, 0.0, 0.4929], ["Ga", 0.6667, 0.3333, 0.4929], ["Ga", 0.8333, 0.6667, 0.4929], ["Ga", 0.8333, 0.1667, 0.4929], ["N", 0.1667, 0.6667, 0.4791], ["N", 0.3333, 1.0, 0.4791], ["N", 0.1667, 0.1667, 0.4791], ["N", 0.3333, 0.5, 0.4791], ["N", 0.5, 0.8333, 0.4791], ["N", 0.5, 0.3333, 0.4791], ["N", 0.6667, 0.6667, 0.4791], ["N", 0.8333, 1.0, 0.4791], ["N", 0.6667, 0.1667, 0.4791], ["N", 0.8333, 0.5, 0.4791], ["N", 0.0, 0.8333, 0.4791], ["N", 1.0, 0.3333, 0.4791], ["Ga", 0.1667, 0.6667, 0.4369], ["Ga", 0.3333, 1.0, 0.4369], ["Ga", 0.1667, 0.1667, 0.4369], ["Ga", 0.3333, 0.5, 0.4369], ["Ga", 0.5, 0.8333, 0.4369], ["Ga", 0.5, 0.3333, 0.4369], ["Ga", 0.6667, 0.6667, 0.4369], ["Ga", 0.8333, 1.0, 0.4369], ["Ga", 0.6667, 0.1667, 0.4369], ["Ga", 0.8333, 0.5, 0.4369], ["Ga", 0.0, 0.8333, 0.4369], ["Ga", 1.0, 0.3333, 0.4369], ["N", 0.0, 0.5, 0.4231], ["N", 0.1667, 0.8333, 0.4231], ["N", 0.0, 0.0, 0.4231], ["N", 0.1667, 0.3333, 0.4231], ["N", 0.3333, 0.6667, 0.4231], ["N", 0.3333, 0.1667, 0.4231], ["N", 0.5, 0.5, 0.4231], ["N", 0.6667, 0.8333, 0.4231], ["N", 0.5, 0.0, 0.4231], ["N", 0.6667, 0.3333, 0.4231], ["N", 0.8333, 0.6667, 0.4231], ["N", 0.8333, 0.1667, 0.4231], ["Ga", 0.0, 0.5, 0.3809], ["Ga", 0.1667, 0.8333, 0.3809], ["Ga", 0.0, 0.0, 0.3809], ["Ga", 0.1667, 0.3333, 0.3809], ["Ga", 0.3333, 0.6667, 0.3809], ["Ga", 0.3333, 0.1667, 0.3809], ["Ga", 0.5, 0.5, 0.3809], ["Ga", 0.6667, 0.8333, 0.3809], ["Ga", 0.5, 0.0, 0.3809], ["Ga", 0.6667, 0.3333, 0.3809], ["Ga", 0.8333, 0.6667, 0.3809], ["Ga", 0.8333, 0.1667, 0.3809], ["N", 0.1667, 0.6667, 0.3671], ["N", 0.3333, 1.0, 0.3671], ["N", 0.1667, 0.1667, 0.3671], ["N", 0.3333, 0.5, 0.3671], ["N", 0.5, 0.8333, 0.3671], ["N", 0.5, 0.3333, 0.3671], ["N", 0.6667, 0.6667, 0.3671], ["N", 0.8333, 1.0, 0.3671], ["N", 0.6667, 0.1667, 0.3671], ["N", 0.8333, 0.5, 0.3671], ["N", 0.0, 0.8333, 0.3671], ["N", 1.0, 0.3333, 0.3671], ["H", 0.3333, 1.0, 0.3451], ["H", 0.1667, 0.1667, 0.3451], ["H", 0.3333, 0.5, 0.3451], ["H", 0.5, 0.8333, 0.3451], ["H", 0.6667, 0.6667, 0.3451], ["H", 0.6667, 0.1667, 0.3451], ["H", 0.8333, 0.5, 0.3451], ["H", 0.0, 0.8333, 0.3451], ["H", 1.0, 0.3333, 0.3451], ["Ga", 0.002, 0.4985, 0.0012], ["Ga", 0.1671, 0.8345, 0.9997], ["Ga", 0.0033, 0.0058, 0.9991], ["Ga", 0.1709, 0.3347, 0.0031], ["Ga", 0.3355, 0.667, 0.0018], ["Ga", 0.3363, 0.1702, 0.0003], ["Ga", 0.5082, 0.5024, 0.9996], ["Ga", 0.6731, 0.8345, 0.001], ["Ga", 0.4982, 0.9971, 0.0006], ["Ga", 0.668, 0.3333, 0.0003], ["Ga", 0.8389, 0.668, 0.9984], ["Ga", 0.8344, 0.1694, 0.996], ["N", 0.1696, 0.6676, 0.0143], ["N", 0.3334, 0.0008, 0.0133], ["N", 0.1701, 0.1688, 0.015], ["N", 0.34, 0.5026, 0.0139], ["N", 0.5014, 0.8323, 0.0141], ["N", 0.5027, 0.3341, 0.0144], ["N", 0.6741, 0.6686, 0.0142], ["N", 0.8369, 0.0064, 0.0129], ["N", 0.6668, 0.1651, 0.013], ["N", 0.8359, 0.4989, 0.0142], ["N", 0.0012, 0.8372, 0.0131], ["N", 0.0012, 0.3312, 0.0138], ["Ga", 0.1669, 0.667, 0.0562], ["Ga", 0.3331, 0.0002, 0.0556], ["Ga", 0.1669, 0.1661, 0.0564], ["Ga", 0.3351, 0.5006, 0.0562], ["Ga", 0.5004, 0.8335, 0.0562], ["Ga", 0.5004, 0.3335, 0.0559], ["Ga", 0.6682, 0.6668, 0.0558], ["Ga", 0.8345, 0.002, 0.0551], ["Ga", 0.6674, 0.1668, 0.0553], ["Ga", 0.8332, 0.5001, 0.0559], ["Ga", 0.9994, 0.8337, 0.0553], ["Ga", 0.9988, 0.3321, 0.0559], ["N", 0.0, 0.5, 0.0698], ["N", 0.1667, 0.8333, 0.0698], ["N", 0.0, 0.0, 0.0698], ["N", 0.1667, 0.3333, 0.0698], ["N", 0.3333, 0.6667, 0.0698], ["N", 0.3333, 0.1667, 0.0698], ["N", 0.5, 0.5, 0.0698], ["N", 0.6667, 0.8333, 0.0698], ["N", 0.5, 0.0, 0.0698], ["N", 0.6667, 0.3333, 0.0698], ["N", 0.8333, 0.6667, 0.0698], ["N", 0.8333, 0.1667, 0.0698], ["Ga", 0.0, 0.5, 0.112], ["Ga", 0.1667, 0.8333, 0.112], ["Ga", 0.0, 0.0, 0.112], ["Ga", 0.1667, 0.3333, 0.112], ["Ga", 0.3333, 0.6667, 0.112], ["Ga", 0.3333, 0.1667, 0.112], ["Ga", 0.5, 0.5, 0.112], ["Ga", 0.6667, 0.8333, 0.112], ["Ga", 0.5, 0.0, 0.112], ["Ga", 0.6667, 0.3333, 0.112], ["Ga", 0.8333, 0.6667, 0.112], ["Ga", 0.8333, 0.1667, 0.112], ["N", 0.1667, 0.6667, 0.1258], ["N", 0.3333, 1.0, 0.1258], ["N", 0.1667, 0.1667, 0.1258], ["N", 0.3333, 0.5, 0.1258], ["N", 0.5, 0.8333, 0.1258], ["N", 0.5, 0.3333, 0.1258], ["N", 0.6667, 0.6667, 0.1258], ["N", 0.8333, 1.0, 0.1258], ["N", 0.6667, 0.1667, 0.1258], ["N", 0.8333, 0.5, 0.1258], ["N", 0.0, 0.8333, 0.1258], ["N", 1.0, 0.3333, 0.1258], ["Ga", 0.1667, 0.6667, 0.168], ["Ga", 0.3333, 1.0, 0.168], ["Ga", 0.1667, 0.1667, 0.168], ["Ga", 0.3333, 0.5, 0.168], ["Ga", 0.5, 0.8333, 0.168], ["Ga", 0.5, 0.3333, 0.168], ["Ga", 0.6667, 0.6667, 0.168], ["Ga", 0.8333, 1.0, 0.168], ["Ga", 0.6667, 0.1667, 0.168], ["Ga", 0.8333, 0.5, 0.168], ["Ga", 0.0, 0.8333, 0.168], ["Ga", 1.0, 0.3333, 0.168], ["N", 0.0, 0.5, 0.1818], ["N", 0.1667, 0.8333, 0.1818], ["N", 0.0, 0.0, 0.1818], ["N", 0.1667, 0.3333, 0.1818], ["N", 0.3333, 0.6667, 0.1818], ["N", 0.3333, 0.1667, 0.1818], ["N", 0.5, 0.5, 0.1818], ["N", 0.6667, 0.8333, 0.1818], ["N", 0.5, 0.0, 0.1818], ["N", 0.6667, 0.3333, 0.1818], ["N", 0.8333, 0.6667, 0.1818], ["N", 0.8333, 0.1667, 0.1818], ["Ga", 0.0, 0.5, 0.224], ["Ga", 0.1667, 0.8333, 0.224], ["Ga", 0.0, 0.0, 0.224], ["Ga", 0.1667, 0.3333, 0.224], ["Ga", 0.3333, 0.6667, 0.224], ["Ga", 0.3333, 0.1667, 0.224], ["Ga", 0.5, 0.5, 0.224], ["Ga", 0.6667, 0.8333, 0.224], ["Ga", 0.5, 0.0, 0.224], ["Ga", 0.6667, 0.3333, 0.224], ["Ga", 0.8333, 0.6667, 0.224], ["Ga", 0.8333, 0.1667, 0.224], ["N", 0.1667, 0.6667, 0.2378], ["N", 0.3333, 1.0, 0.2378], ["N", 0.1667, 0.1667, 0.2378], ["N", 0.3333, 0.5, 0.2378], ["N", 0.5, 0.8333, 0.2378], ["N", 0.5, 0.3333, 0.2378], ["N", 0.6667, 0.6667, 0.2378], ["N", 0.8333, 1.0, 0.2378], ["N", 0.6667, 0.1667, 0.2378], ["N", 0.8333, 0.5, 0.2378], ["N", 0.0, 0.8333, 0.2378], ["N", 1.0, 0.3333, 0.2378], ["H", 0.3333, 1.0, 0.2598], ["H", 0.1667, 0.1667, 0.2598], ["H", 0.3333, 0.5, 0.2598], ["H", 0.5, 0.8333, 0.2598], ["H", 0.6667, 0.6667, 0.2598], ["H", 0.6667, 0.1667, 0.2598], ["H", 0.8333, 0.5, 0.2598], ["H", 0.0, 0.8333, 0.2598], ["H", 1.0, 0.3333, 0.2598], ["Hf", 0.4399, 0.1653, 0.7921], ["Ge", 0.0212, 0.5204, 0.8871], ["Ge", 0.0145, 0.6634, 0.9452], ["O", 0.5524, 0.2077, 0.9043], ["O", 0.0245, 0.052, 0.9605], ["Ge", 0.7961, 0.8233, 0.6565], ["Hf", 0.6808, 0.364, 0.8793], ["O", 0.5526, 0.7355, 0.9042], ["Ge", 0.1924, 0.5025, 0.9445], ["N", 0.6488, 0.4922, 0.8466], ["O", 0.5405, 0.027, 0.6431], ["O", 0.5119, 0.5811, 0.747], ["O", 0.1651, 0.728, 0.7894], ["N", 0.5572, 0.0646, 0.7997], ["Hf", 0.0071, 0.1933, 0.7906], ["O", 0.1512, 0.8115, 0.9607], ["O", 0.8404, 0.1854, 0.6408], ["N", 0.5356, 0.463, 0.6485], ["O", 0.9447, 0.3592, 0.7638], ["O", 0.4687, 0.6872, 0.6968], ["O", 0.3631, 0.4817, 0.8538], ["Hf", 0.3449, 0.4114, 0.772], ["O", 0.7702, 0.8271, 0.6949], ["O", 0.6605, 0.8384, 0.7384], ["O", 0.5231, 0.2859, 0.6903], ["O", 0.362, 0.6726, 0.7767], ["O", 0.2963, 0.1581, 0.6476], ["O", 0.5376, 0.5131, 0.9608], ["O", 0.394, 0.2942, 0.8151], ["O", 0.9775, 0.2482, 0.7054], ["O", 0.65, 0.9422, 0.8478], ["Ge", 0.6948, 0.1702, 0.6609], ["Hf", 0.7299, 0.1905, 0.773], ["O", 0.2631, 0.1313, 0.705], ["Hf", 0.0069, 0.3452, 0.6631], ["O", 0.8328, 0.1721, 0.8105], ["Hf", 0.9184, 0.6753, 0.7288], ["Ge", 0.0692, 0.1329, 0.8821], ["O", 0.3254, 0.1847, 0.961], ["Ge", 0.4864, 0.4614, 0.8333], ["O", 0.6911, 0.5841, 0.7079], ["Hf", 0.6169, 0.1417, 0.9357], ["O", 0.6813, 0.2235, 0.8523], ["O", 0.4036, 0.948, 0.6956], ["O", 0.7463, 0.821, 0.7956], ["Ge", 0.0706, 0.9514, 0.8311], ["N", 0.1307, 0.5186, 0.6918], ["Ge", 0.6672, 0.0903, 0.8311], ["N", 0.3045, 0.3839, 0.6901], ["N", 0.9432, 0.7637, 0.8243], ["O", 0.1197, 0.5275, 0.856], ["Ge", 0.1718, 0.8788, 0.7772], ["O", 0.1634, 0.8482, 0.6453], ["O", 0.7993, 0.78, 0.8719], ["Ge", 0.3025, 0.5448, 0.6802], ["Ge", 0.6488, 0.427, 0.7586], ["Ge", 0.8159, 0.6534, 0.8532], ["N", 0.0972, 0.4218, 0.9115], ["Ge", 0.6093, 0.6838, 0.7157], ["O", 0.0704, 0.6703, 0.9092], ["Hf", 0.524, 0.8175, 0.9381], ["O", 0.3238, 0.0125, 0.7586], ["O", 0.8567, 0.0983, 0.7562], ["N", 0.4604, 0.3083, 0.7557], ["O", 0.1706, 0.2083, 0.7631], ["O", 0.0734, 0.8158, 0.6986], ["Ge", 0.4002, 0.3195, 0.6688], ["Hf", 0.9423, 0.4119, 0.7217], ["Hf", 0.7118, 0.8936, 0.8836], ["O", 0.1487, 0.3387, 0.6416], ["O", 0.6531, 0.3326, 0.9598], ["Hf", 0.1054, 0.6752, 0.6709], ["O", 0.7759, 0.4399, 0.7332], ["Hf", 0.5605, 0.7354, 0.7766], ["N", 0.1691, 0.404, 0.8031], ["O", 0.3387, 0.6525, 0.9587], ["O", 0.6675, 0.8343, 0.9623], ["Hf", 0.7049, 0.4632, 0.6734], ["O", 0.0501, 0.6075, 0.74], ["N", 0.0315, 0.5054, 0.9599], ["O", 0.8504, 0.3718, 0.9044], ["O", 0.0099, 0.0427, 0.7055], ["O", 0.8099, 0.6646, 0.6468], ["N", 0.8146, 0.1955, 0.9558], ["O", 0.2243, 0.9905, 0.8093], ["O", 0.1946, 0.2048, 0.9096], ["Hf", 0.8231, 0.0202, 0.716], ["O", 0.4898, 0.9783, 0.9605], ["Hf", 0.1577, 0.5565, 0.774], ["O", 0.7677, 0.6128, 0.7662], ["Ge", 0.1886, 0.423, 0.8427], ["O", 0.6658, 0.3284, 0.7871], ["N", 0.3187, 0.6807, 0.6515], ["Hf", 0.16, 0.2375, 0.7202], ["O", 0.6318, 0.9931, 0.9129], ["O", 0.1174, 0.0164, 0.8656], ["N", 0.6419, 0.8225, 0.6445], ["O", 0.1879, 0.3491, 0.9615], ["O", 0.6896, 0.0375, 0.6874], ["Ge", 0.1806, 0.1821, 0.9465], ["Ge", 0.6729, 0.4986, 0.945], ["O", 0.6129, 0.1471, 0.738], ["Hf", 0.1283, 0.9867, 0.6744], ["N", 0.9696, 0.9649, 0.6472], ["Ge", 0.9322, 0.339, 0.9351], ["O", 0.9132, 0.5675, 0.6901], ["O", 0.6682, 0.4935, 0.9084], ["O", 0.8866, 0.5462, 0.8669], ["O", 0.0104, 0.0443, 0.8112], ["N", 0.8463, 0.6364, 0.9578], ["O", 0.0014, 0.5091, 0.642], ["O", 0.7999, 0.3145, 0.6852], ["N", 0.005, 0.8385, 0.7613], ["O", 0.0847, 0.2508, 0.8551], ["Ge", 0.8689, 0.77, 0.7893], ["O", 0.2147, 0.4391, 0.744], ["Hf", 0.5003, 0.8602, 0.6702], ["Hf", 0.4324, 0.1081, 0.7198], ["O", 0.4987, 0.5549, 0.8007], ["O", 0.6746, 0.3077, 0.6421], ["O", 0.9006, 0.0551, 0.8944]]}, "definitions": "The barrier for holes is the channel's valence edge less the insulator's, and that for electrons is the insulator's conduction edge less the channel's. By our own rule, the glass's valence edge passes over one filled level for every 20 anions, which in oxides usually puts it 0.2 to 0.7 eV under the highest, and with nitrogen can put it further. Its conduction edge passes over up to as many empty levels that are spread over fewer than ten atoms.", "run_times": ["r²SCAN and HSE06 on the channel's crystal (4 atoms): 11 s on 16 vCPUs (Intel Xeon).", "melt, quench and vibrations of the glass with PET-MAD, 6 runs (107 atoms): 1,203 to 3,453 s each on 4 vCPUs (AMD EPYC, Intel Xeon).", "r²SCAN relaxation of the glass in the DFT code, 6 runs (107 atoms): 319 to 1,498 s each on 16 vCPUs (Intel Xeon).", "levels of the glass in the DFT code, once with HSE06 and twice with dielectric-dependent PBE0, 6 runs (107 atoms): 570 to 1,308 s each on 16 vCPUs (Intel Xeon).", "melt and quench of the insulator on the channel with PET-MAD, 10 runs (289 atoms): 1,263 to 2,540 s each on 16 vCPUs (AMD EPYC).", "r²SCAN relaxation of the stack in the DFT code, 10 runs (379 atoms): 479 to 1,422 s each on 16 vCPUs (Intel Xeon)."]}